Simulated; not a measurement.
{"formula": "Mg3RhSn2", "space_group": "Immm", "property": "optical response and colour of a metal", "method": {"name": "r²SCAN", "program": "dft", "known_error": "In our tests on 21 metals, its reflectance near 633 nm missed the measured one by 4 percentage points in the median, but by 19 to 28 in copper, TiN and AuAl₂, and in an earlier test by 38 in VN."}, "notes": ["The spectrum is that of independent particles, without local fields or spin–orbit coupling. The free electrons' damping isn't calculated, but taken as 0.1 eV. The transitions between bands are smeared by 0.1 eV, and their lifetimes, which would smooth peaks and dips, are left out.", "A reflectance is a flat surface's at normal incidence, and the colour is that of its mirror reflection in daylight. They and ε are means over polarisations. The film is free-standing and has that mean ε, and the sunlight is AM1.5G. The sphere is far smaller than the wavelength, and a value for a range is a mean over photon energy. The dip is the lowest clear local minimum from 390 to 750 nm, and its place is only rough.", "The lowest plasmon is taken as the first energy at which ε₁ rises through zero with an ε₂ under 2, or under 5 if that zero is sharp. The strongest peak of energy loss can lie far higher. Over 8 eV ε₁ often grazes zero, so the plasmon can be many eV wide, and another zero could have counted. Its energy hasn't been tested against measurement."], "structure": {"cell": {"a": 4.178, "b": 4.314, "c": 13.743}, "sites": [["Mg", "2a", 0, 0, 0], ["Mg", "4j", 0.5, 0, 0.1528], ["Rh", "2c", 0.5, 0.5, 0], ["Sn", "4j", 0.5, 0, 0.3639]], "relaxed_in": "r²SCAN", "starting_structure": "a calculated one from the Alexandria database"}, "values": {"unscreened_plasma_energy_of_free_electrons_eV": 5.33, "least_unscreened_plasma_energy_over_polarisations_eV": 3.35, "polarisation_of_plasmon_and_onset": "along b", "lowest_plasmon_eV": 13.52, "interband_onset_eV": null, "reflectance_percent": {"450 nm": 45, "550 nm": 51, "633 nm": 54, "650 nm": 54}, "permittivity_at_633_nm": {"ε1": -2.5, "ε2": 15}, "dip_in_reflectance": {"wavelength_nm": 410, "reflectance_percent": 43}, "interband_ε2": {"0.5 eV": 38, "0.75 eV": 32, "1 eV": 25, "1.25 eV": 22, "1.5 eV": 16, "2 eV": 15, "3 eV": 11, "5 eV": 6.8}, "plasmonic_quality_−ε1/ε2_at_633_nm": 0.16, "colour_CIELAB": {"L*": 77, "a*": 1, "b*": 7, "C*": 7}, "sunlight_absorbed_by_an_opaque_piece_percent": 40, "daylight_through_a_10_nm_film_percent": 33, "width_of_hyperbolic_range_eV": 0.0, "absorption_of_a_small_sphere_in_water_um2_per_um3": {"400 to 700 nm": 20, "700 to 1350 nm": 6.0}, "mean_interband_ε2_from_800_to_2500_nm": 26}, "ground_state": {"method": "r²SCAN", "program": "dft", "energy_above_hull_meV_per_atom": 70, "magnetic_order": "none"}, "notes_on_the_results": {"notes": ["The free electrons' plasma energy is 5.33 eV (5.6 along a, 6.6 along b and 3.4 along c). The plasmon is given for light polarised along b, where the crystal conducts best. That polarisation's ε₁ first rises through zero at 2.56 eV, but with an ε₂ of 8.5 that is too damped to count as a plasmon. The lowest zero that is sharp, or has little loss, is the plasmon at 13.52 eV.", "Up to 8 eV, the mean ε₂ of the transitions between bands has local peaks of 39 at 0.6 eV and 15 at 3.4 eV. For light polarised along b, the ε₂ of the transitions between bands is already over 1 at 0.3 eV, the lowest energy that is looked at, so no onset is given. A clear window, in which it stays under 1 just above the plasmon, is looked for only where the plasmon lies under 5 eV.", "At 633 nm, by axis, ε is −4.1 + 19i along a, −5.7 + 11i along b and 2.3 + 15i along c. Depending on the polarisation, it reflects 58% along a, 57% along b and 47% along c, a contrast of 11 points.", "The absorption of a small sphere of it in water has no strong, clear peak between 0.5 and 5 eV, but rises to 75 μm² per μm³ by 5 eV. The sphere's plasmon needs ε₁ near −3.5 and a small ε₂.", "From 1.71 eV to 3.42 eV, ε₁ is negative for one polarisation and positive for another, and that is the widest of several such stretches. But to count as hyperbolic it has to be larger in size than ε₂ in both, and no such range is 0.05 eV wide. Within that stretch it comes nearest at 2.64 eV, where ε is −4.5 + 12i along a, 0.19 + 9.2i along b and 4.5 + 12i along c."]}, "run_times": {"this_property": ["r²SCAN single point with independent-particle optics (6 atoms, 480 k-points, 240-point k-mesh for the optics, 80 bands, k·p interpolation between the k-points): 55 s on 4 vCPUs (AMD EPYC)."]}}